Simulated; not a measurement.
{"material": "amorphous SiO₂/largely crystalline HfO₂ with an oxide layer of 50% Lu and 50% Sr", "family": "dipole layers between amorphous silica and largely crystalline hafnia", "design": {"dopant": "Sr", "codopant": "Lu", "share": 50}, "added_cations_1e14_per_cm2": {"Lu": 3.63, "Sr": 3.63}, "method": "Learned potentials made this structure. NEP89 quenched the two films, and PET-MAD relaxed them, and then, with every mass set to 25 u, melted the middle of the stack at 5000 K, held it at 3200 K for 4.5 ps, cooled it to 1400 K in 9 ps and then to 100 K, and relaxed it. r²SCAN at 500 eV (PAW, Γ point, dipole correction) then relaxed it for up to 12 steps, towards 0.12 eV/Å. Atoms tagged 0 stayed where the potentials put them, and those tagged 2 moved as one body. The undoped stacks' and crystalline oxides' values were calculated beforehand in the DFT code, with the same PAW files. A threshold shift is the vacuum step of a blank, which is the same stack with a layer of HfO₂, less this stack's.", "check_against_measurements": "This method missed its check: for six elements, differences between mean shifts were 0.32 V off, where 0.25 was allowed and predicting no change gives 0.44. That supports a large change's direction, and not its size. The other quantities are unchecked. No measured shift was compared for Lu. Measured with Sr alone, in other stacks: the most negative of five caps of unknown dose (Kirsch et al., Applied Physics Letters, 2008), whose shifts were 0.25 to 0.6 V in size (Sivasubramani et al., VLSI Symposium 2007).", "limits": "There is no silicon channel, gate metal or fixed charge, and the layer was put at the interface by hand. The potentials have no explicit long-range electrostatics. PET-MAD's energies favour large dipoles more than r²SCAN's do, so it probably exaggerates differences between layers. The slab's free faces can set its gap. The melt's height is fixed by an assumed volume for each oxide, which the added thickness mostly repeats.", "note": "This is one small glass. Its step scatters from glass to glass by 0.6 to 1.2 V, depending on the layer, so only the mean of many is a prediction. A state's shares are as the DFT code divides it among the atoms, and another division would give other shares.", "zero_of_the_shifts": "The blank only adds HfO₂ to HfO₂, which should shift nothing, yet its vacuum step lies 0.26 ± 0.05 V from that of the stack with no layer, for an unknown cause. So the zero of these shifts is unsure by about that much, and those from the blank were mostly more negative than the measured ones.", "threshold_shift_of_all_cells_V": {"mean": -0.801, "standard_error": 0.08, "cells": 128, "mean_from_the_stack_with_no_layer": -0.537}, "r2SCAN": {"vacuum_step_hafnia_less_silica_eV": -1.156, "slab_gap_eV": 3.068, "highest_filled_state_shares": {"Si": 0.0, "O": 0.85, "Hf": 0.01, "Sr": 0.01, "Lu": 0.13}, "lowest_empty_state_shares": {"Si": 0.0, "O": 0.38, "Hf": 0.57, "Sr": 0.05, "Lu": 0.0}, "threshold_shift_V": -0.372, "largest_force_left_eV_per_angstrom": 0.078, "dopants": {"Lu": {"effective_coordination_number": 5.15, "oxygen_bond_angstrom": 2.176, "share_of_its_oxygens_on_Si": 0.21, "share_of_its_oxygens_on_Hf": 0.74}, "Sr": {"effective_coordination_number": 5.3, "oxygen_bond_angstrom": 2.58, "share_of_its_oxygens_on_Si": 0.59, "share_of_its_oxygens_on_Hf": 0.59}}, "Si_O_Si_bridges": 41, "oxygens_on_one_Si": 14, "O_O_bonds": 0}, "structure_from_the_learned_potentials": {"cell_angstrom": [10.5, 10.5, 29.0], "elements": "Si O O O O O O O O O Si O Si O O Si Si Si O O O O Si O O O O O Si O O Si O O O Si Si O O O O O O O O Si O Si O O Si Si Si O Si Si Si Si O O Si O O Si O O O Si O O Si O O O Hf Hf Hf O O Hf Hf O O O O Hf O O O Hf O O Hf O O O Hf O O Hf Hf Hf O Hf O O O O Hf O Hf O O O Hf Hf O O O O Hf O Hf O Hf O O O O Hf O O O O O O O Hf O O O O Hf Hf Sr Lu O Lu O Lu O O Sr O O O Sr Lu Sr O O O", "tags": "101111111000101100001001001001001111110001001000101111111000110011000111211211111111222211121212121221211221222221112122212122121222112111211222111111111111111111", "positions_angstrom": [[7.786, 2.678, 10.63], [1.604, 3.578, 8.558], [8.694, 1.822, 9.549], [0.875, 2.383, 10.862], [7.743, 4.26, 10.287], [8.157, 9.792, 9.865], [5.94, 9.507, 13.124], [6.224, 2.267, 10.892], [4.869, 9.264, 10.757], [5.848, 6.997, 8.92], [1.526, 3.075, 7.024], [8.261, 9.441, 5.293], [10.234, 1.755, 11.838], [1.726, 1.472, 6.959], [10.216, 5.148, 10.03], [1.054, 5.954, 10.443], [8.939, 3.014, 5.94], [4.393, 4.19, 6.966], [9.164, 0.213, 7.416], [5.529, 4.785, 5.908], [4.346, 0.927, 12.195], [5.599, 0.946, 6.122], [9.341, 0.075, 5.799], [8.932, 8.496, 12.148], [7.541, 5.536, 7.478], [2.897, 3.779, 6.361], [4.471, 3.443, 12.603], [0.413, 10.182, 5.537], [8.28, 0.438, 8.737], [3.321, 9.212, 13.169], [4.138, 5.215, 8.199], [7.196, 8.347, 5.926], [2.124, 4.698, 10.664], [8.864, 5.743, 12.253], [10.428, 8.824, 9.857], [9.347, 9.367, 10.909], [1.365, 8.647, 9.203], [3.653, 0.174, 16.447], [1.435, 9.415, 7.777], [3.192, 10.084, 5.889], [8.231, 4.339, 5.236], [10.083, 0.186, 11.539], [5.116, 2.912, 7.662], [6.744, 0.899, 8.452], [8.199, 6.754, 9.827], [7.1, 5.345, 5.918], [7.702, 2.66, 6.963], [7.386, 6.855, 8.421], [3.654, 7.776, 8.777], [7.171, 6.848, 5.238], [2.029, 3.183, 10.062], [4.406, 6.4, 9.261], [4.668, 2.351, 11.442], [8.79, 2.516, 11.908], [3.958, 9.238, 9.404], [8.776, 5.454, 10.677], [4.615, 9.808, 12.327], [1.708, 10.411, 6.52], [7.702, 8.119, 7.455], [9.097, 1.572, 5.148], [2.823, 1.533, 16.688], [6.595, 4.21, 18.044], [4.488, 10.1, 8.118], [6.295, 1.896, 7.26], [1.434, 6.994, 9.272], [2.469, 9.554, 10.015], [5.653, 8.899, 5.943], [4.717, 10.113, 6.509], [10.487, 3.394, 6.45], [3.506, 2.528, 10.275], [3.271, 7.877, 14.218], [4.349, 6.071, 10.811], [4.834, 6.028, 23.852], [1.695, 6.137, 20.029], [0.518, 3.049, 14.781], [6.273, 9.531, 22.326], [10.3, 2.557, 18.341], [1.476, 4.61, 13.827], [6.93, 6.214, 16.151], [7.688, 0.971, 19.716], [2.734, 7.99, 19.797], [4.032, 2.598, 16.925], [6.448, 2.63, 20.252], [6.412, 6.037, 20.102], [2.392, 6.03, 23.801], [1.022, 2.53, 22.32], [10.085, 9.529, 23.852], [5.158, 0.78, 22.034], [8.93, 9.761, 15.517], [5.228, 2.78, 18.544], [9.123, 0.754, 18.354], [10.407, 7.78, 22.037], [10.45, 6.086, 13.676], [5.159, 7.779, 22.039], [6.44, 9.583, 16.283], [10.408, 4.28, 22.036], [7.95, 8.094, 16.165], [2.392, 2.53, 23.793], [1.254, 4.054, 18.1], [8.939, 4.278, 23.429], [6.276, 2.529, 22.33], [7.924, 4.43, 19.688], [10.085, 6.029, 23.852], [4.692, 9.118, 17.221], [4.136, 4.622, 18.854], [5.158, 4.278, 22.038], [2.434, 0.777, 21.838], [1.339, 9.421, 20.13], [1.024, 6.03, 22.326], [2.392, 9.533, 23.799], [3.686, 4.277, 23.426], [7.643, 2.532, 23.808], [7.686, 4.275, 21.845], [3.98, 8.157, 15.655], [2.435, 4.147, 19.664], [7.608, 7.696, 19.625], [7.686, 0.785, 21.845], [1.149, 2.424, 20.177], [7.685, 7.779, 21.844], [4.833, 9.529, 23.849], [3.686, 0.778, 23.424], [8.973, 2.687, 19.936], [6.273, 6.028, 22.328], [2.159, 2.016, 15.316], [3.687, 7.778, 23.427], [7.643, 9.533, 23.799], [7.0, 9.579, 20.211], [2.436, 4.281, 21.84], [3.552, 7.369, 18.13], [8.938, 7.779, 23.428], [10.087, 2.528, 23.849], [10.407, 0.779, 22.034], [6.13, 7.919, 18.231], [9.607, 4.544, 14.756], [4.834, 2.527, 23.852], [3.76, 9.746, 19.194], [7.024, 2.478, 15.521], [2.431, 0.718, 19.728], [7.643, 6.03, 23.801], [3.684, 2.276, 19.762], [8.972, 6.122, 19.863], [2.436, 7.779, 21.843], [1.023, 9.53, 22.324], [8.939, 0.779, 23.428], [6.618, 7.438, 12.145], [7.939, 4.276, 16.101], [6.412, 1.147, 18.156], [3.245, 5.215, 12.538], [9.425, 7.232, 14.95], [7.978, 0.822, 16.473], [1.075, 6.564, 11.919], [9.892, 2.308, 16.316], [5.038, 1.581, 14.638], [1.67, 7.506, 14.347], [1.714, 1.276, 17.877], [9.127, 4.251, 17.936], [0.068, 9.462, 13.924], [5.361, 6.028, 17.814], [0.049, 6.229, 18.029], [4.201, 6.735, 13.532], [0.219, 1.732, 13.372], [8.786, 7.974, 17.948]]}, "structure_after_r2SCAN": {"cell_angstrom": [10.5, 10.5, 29.0], "elements": "Si O O O O O O O O O Si O Si O O Si Si Si O O O O Si O O O O O Si O O Si O O O Si Si O O O O O O O O Si O Si O O Si Si Si O Si Si Si Si O O Si O O Si O O O Si O O Si O O O Hf Hf Hf O O Hf Hf O O O O Hf O O O Hf O O Hf O O O Hf O O Hf Hf Hf O Hf O O O O Hf O Hf O O O Hf Hf O O O O Hf O Hf O Hf O O O O Hf O O O O O O O Hf O O O O Hf Hf Sr Lu O Lu O Lu O O Sr O O O Sr Lu Sr O O O", "tags": "101111111000101100001001001001001111110001001000101111111000110011000111211211111111222211121212121221211221222221112122212122121222112111211222111111111111111111", "positions_angstrom": [[7.872, 2.725, 10.589], [1.604, 3.578, 8.558], [8.729, 1.86, 9.488], [0.974, 2.493, 10.855], [7.796, 4.316, 10.306], [8.187, 9.866, 9.94], [6.015, 9.787, 13.045], [6.319, 2.281, 10.843], [4.912, 9.335, 10.72], [5.848, 6.997, 8.92], [1.526, 3.075, 7.024], [8.261, 9.441, 5.293], [10.347, 1.862, 11.824], [1.726, 1.472, 6.959], [10.24, 5.204, 10.098], [1.064, 6.072, 10.418], [8.939, 3.014, 5.94], [4.393, 4.19, 6.966], [9.164, 0.213, 7.416], [5.529, 4.785, 5.908], [4.344, 1.067, 12.085], [5.599, 0.946, 6.122], [9.341, 0.075, 5.799], [9.067, 8.64, 12.229], [7.541, 5.536, 7.478], [2.897, 3.779, 6.361], [4.722, 3.57, 12.545], [0.413, 10.182, 5.537], [8.28, 0.438, 8.737], [3.394, 9.341, 13.064], [4.138, 5.215, 8.199], [7.196, 8.347, 5.926], [2.155, 4.847, 10.666], [8.873, 5.908, 12.265], [10.434, 8.881, 9.852], [9.427, 9.472, 10.941], [1.362, 8.67, 9.196], [3.953, 0.648, 16.077], [1.435, 9.415, 7.777], [3.192, 10.084, 5.889], [8.231, 4.339, 5.236], [10.22, 0.293, 11.511], [5.116, 2.912, 7.662], [6.744, 0.899, 8.452], [8.223, 6.807, 9.811], [7.1, 5.345, 5.918], [7.702, 2.66, 6.963], [7.386, 6.855, 8.421], [3.655, 7.785, 8.771], [7.171, 6.848, 5.238], [2.096, 3.329, 10.062], [4.414, 6.417, 9.235], [4.769, 2.473, 11.378], [8.875, 2.563, 11.877], [3.963, 9.244, 9.401], [8.79, 5.54, 10.705], [4.666, 9.975, 12.237], [1.708, 10.411, 6.52], [7.702, 8.119, 7.455], [9.097, 1.572, 5.148], [3.305, 2.09, 16.43], [7.076, 4.822, 17.883], [4.488, 10.1, 8.118], [6.295, 1.896, 7.26], [1.394, 7.024, 9.159], [2.478, 9.553, 10.02], [5.653, 8.899, 5.943], [4.717, 10.113, 6.509], [10.487, 3.394, 6.45], [3.6, 2.738, 10.246], [3.454, 8.075, 14.177], [4.396, 6.127, 10.788], [5.426, 6.708, 23.679], [2.199, 6.804, 19.862], [0.813, 3.392, 14.573], [6.865, 10.211, 22.152], [10.821, 3.184, 18.174], [1.625, 4.929, 13.531], [7.181, 6.782, 15.911], [8.248, 1.616, 19.57], [3.176, 8.634, 19.632], [4.609, 2.99, 16.752], [6.998, 3.305, 20.077], [6.922, 6.72, 19.884], [2.984, 6.71, 23.628], [1.614, 3.21, 22.147], [10.677, 10.209, 23.679], [5.75, 1.46, 21.861], [9.236, 10.248, 15.331], [5.741, 3.356, 18.365], [9.709, 1.317, 18.288], [10.999, 8.46, 21.864], [10.601, 6.453, 13.576], [5.751, 8.459, 21.866], [6.709, 10.245, 15.995], [11.0, 4.96, 21.863], [8.213, 8.663, 16.061], [2.984, 3.21, 23.62], [1.735, 4.705, 17.942], [9.53, 4.958, 23.256], [6.868, 3.209, 22.157], [8.452, 5.062, 19.487], [10.677, 6.709, 23.679], [5.018, 9.663, 16.971], [4.592, 5.182, 18.576], [5.75, 4.958, 21.865], [3.026, 1.457, 21.665], [1.858, 10.118, 19.992], [1.616, 6.71, 22.153], [2.984, 10.213, 23.626], [4.278, 4.957, 23.253], [8.235, 3.212, 23.635], [8.278, 4.955, 21.672], [4.222, 8.539, 15.53], [2.933, 4.8, 19.482], [8.132, 8.359, 19.415], [8.278, 1.465, 21.672], [1.694, 3.083, 20.001], [8.277, 8.459, 21.671], [5.425, 10.209, 23.676], [4.278, 1.458, 23.251], [9.53, 3.356, 19.766], [6.864, 6.708, 22.155], [2.576, 2.72, 15.155], [4.279, 8.458, 23.254], [8.235, 10.213, 23.626], [7.521, 10.227, 20.046], [3.028, 4.961, 21.666], [4.108, 7.967, 18.052], [9.53, 8.459, 23.255], [10.678, 3.208, 23.676], [10.999, 1.459, 21.861], [6.707, 8.59, 17.906], [9.941, 4.924, 14.702], [5.426, 3.207, 23.679], [4.204, 10.399, 18.884], [7.51, 2.952, 15.362], [2.961, 1.391, 19.539], [8.235, 6.71, 23.628], [4.231, 2.913, 19.623], [9.482, 6.764, 19.612], [3.028, 8.459, 21.67], [1.615, 10.21, 22.151], [9.531, 1.459, 23.255], [6.785, 7.614, 12.347], [8.221, 4.832, 15.938], [7.003, 1.773, 18.007], [3.496, 5.31, 12.51], [9.664, 7.632, 14.914], [8.54, 1.4, 16.375], [1.06, 6.901, 11.777], [10.369, 2.731, 16.217], [5.76, 1.58, 14.417], [1.868, 7.689, 14.377], [2.248, 1.91, 17.69], [9.59, 4.83, 17.693], [0.422, 9.755, 13.842], [5.859, 6.648, 17.709], [0.49, 6.823, 17.644], [4.374, 6.906, 13.525], [0.398, 1.91, 13.339], [9.268, 8.608, 17.738]]}, "run_times": ["melt and quench of 2 cells with the learned potential PET-MAD, 64 runs (162 atoms): 1,963 to 6,374 s each on 4 vCPUs (AMD EPYC, Intel Xeon).", "r²SCAN relaxation, 128 runs (162 atoms): 132 to 959 s each on 16 vCPUs (AMD EPYC, Intel Xeon).", "HSE06 single point, 4 runs (162 atoms): 443 to 1,154 s each on 16 vCPUs (AMD EPYC, Intel Xeon)."]}